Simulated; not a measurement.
{"material": "amorphous As₂₀Sb₂₀Te₆₀", "family": "chalcogenide glasses", "design": {"Ge": 0, "As": 20, "Sb": 20, "Si": 0, "Ga": 0, "chalcogens": {"Te": 100}}, "nominal_atomic_percent": {"As": 20, "Sb": 20, "Te": 60.0}, "method": "One small cell of this glass, which a learned potential quenched from the melt. r²SCAN-D3 in the DFT code relaxed the atoms without spin, in a cell whose volume the potential had set, and HSE06 was run on the result. A gap lies between a cell's highest filled and lowest empty levels at Γ. The gap without tail states leaves about four orbitals per hundred atoms out of each band. The formation energy is from the elements' crystals, with no correction. The quench is many orders of magnitude faster than any real melt's, and the glass has no hydrogen or pores, so a deposited film may be denser or lighter. This composition may crystallise or unmix when it is really melted. In tests r²SCAN-D3 lowered the potential's resting cells by 20 to 75 meV/atom, so the potential's structures are approximate. No glass with Sb and without Ge was compared with measurements. In such selenides this potential has given Sb four Se at 2.72 Å, where measured Ge–Ga–Sb–Se glasses have three at 2.58 Å, so this network may be its artefact.", "check_against_measurements": "None of these values has been checked against measurements.", "atoms_in_the_cell": {"As": 16, "Sb": 16, "Te": 48}, "shows_crystalline_order": false, "formation_energy_ev_per_atom": 0.043, "r2scan_gap_ev": 0.378, "r2scan_gap_without_tail_states_ev": 1.112, "hse06_gap_ev": 0.54, "hse06_gap_without_tail_states_ev": 1.403, "relaxation": {"converged": true, "steps": 22, "energy_change_ev": -3.425, "largest_force_left_ev_per_angstrom": 0.051}, "structure_from_the_learned_potential": {"cubic_cell_side_angstrom": 13.851, "positions_angstrom": {"As": [[11.319, 10.778, 4.07], [3.019, 12.394, 2.37], [11.527, 12.525, 7.788], [3.77, 2.024, 9.376], [1.154, 12.883, 5.641], [7.392, 3.627, 1.223], [13.469, 11.301, 1.512], [0.789, 3.621, 10.525], [11.034, 4.409, 1.83], [3.867, 3.189, 12.862], [8.639, 2.054, 2.742], [11.445, 12.228, 10.249], [11.442, 11.278, 0.081], [1.816, 4.589, 12.563], [3.517, 1.01, 11.627], [0.917, 9.865, 12.053]], "Sb": [[9.204, 10.524, 5.848], [7.341, 11.651, 1.799], [11.164, 6.155, 5.864], [4.065, 9.986, 9.126], [6.259, 2.253, 6.344], [11.696, 6.294, 9.877], [9.617, 10.193, 10.34], [6.445, 9.219, 12.446], [13.484, 13.813, 2.577], [6.463, 6.718, 5.911], [7.432, 5.591, 11.405], [7.405, 0.072, 9.476], [10.746, 2.322, 8.866], [2.39, 7.526, 6.329], [3.293, 6.746, 11.741], [3.276, 9.724, 3.169]], "Te": [[5.907, 7.746, 9.644], [1.076, 12.166, 13.374], [9.028, 7.52, 12.684], [2.772, 6.557, 3.424], [4.229, 11.084, 11.732], [5.428, 5.899, 3.383], [12.219, 9.187, 12.447], [13.055, 7.395, 4.142], [12.057, 1.222, 0.497], [4.999, 13.153, 0.805], [3.504, 13.576, 4.645], [5.984, 9.162, 1.515], [12.508, 6.559, 1.591], [7.551, 11.118, 8.608], [4.513, 9.403, 5.808], [0.363, 3.188, 4.393], [3.988, 5.439, 7.568], [9.448, 0.209, 1.036], [8.733, 5.69, 2.147], [9.182, 5.393, 8.951], [4.672, 13.684, 8.167], [6.233, 1.269, 3.499], [7.064, 12.098, 4.616], [8.561, 8.159, 4.488], [11.036, 8.788, 7.737], [10.047, 9.863, 1.885], [3.186, 2.295, 1.412], [0.883, 3.826, 1.646], [8.083, 11.537, 12.431], [1.928, 12.315, 8.165], [11.232, 13.385, 4.228], [6.198, 3.085, 9.412], [5.331, 5.864, 13.615], [2.02, 8.244, 13.803], [6.629, 1.355, 12.632], [8.014, 4.317, 5.542], [0.876, 10.402, 4.757], [0.878, 1.157, 11.498], [12.18, 3.929, 11.51], [11.434, 3.447, 4.356], [3.537, 3.292, 5.875], [12.971, 0.854, 7.942], [10.1, 0.487, 11.035], [13.32, 10.515, 8.184], [13.147, 5.235, 7.678], [8.792, 3.296, 12.804], [1.753, 8.28, 9.294], [8.939, 0.754, 7.113]]}}, "structure_relaxed_by_dft": {"cubic_cell_side_angstrom": 13.851, "positions_angstrom": {"As": [[11.483, 10.57, 4.051], [2.961, 0.081, 1.976], [11.504, 12.736, 7.767], [3.599, 1.871, 9.341], [1.338, 12.885, 5.763], [7.427, 3.963, 1.478], [13.509, 11.114, 1.527], [0.715, 3.714, 10.797], [11.093, 4.322, 1.864], [4.105, 2.957, 12.819], [8.692, 2.3, 2.935], [11.563, 12.394, 10.197], [11.463, 11.435, 0.207], [2.088, 4.469, 12.706], [3.293, 0.896, 11.667], [0.634, 10.032, 11.668]], "Sb": [[9.764, 10.275, 6.146], [7.72, 11.649, 1.709], [10.896, 5.638, 6.033], [4.248, 9.622, 9.142], [6.332, 2.254, 6.475], [11.246, 6.29, 10.191], [9.705, 10.372, 10.202], [6.669, 9.179, 12.341], [13.532, 13.553, 2.767], [5.782, 6.793, 6.092], [7.327, 5.504, 11.524], [7.362, 0.088, 9.65], [10.915, 2.492, 9.018], [1.964, 7.744, 6.096], [3.354, 6.551, 11.547], [3.661, 10.207, 3.248]], "Te": [[6.111, 7.4, 9.259], [1.136, 11.947, 13.402], [9.42, 7.085, 12.515], [2.688, 7.578, 2.729], [4.099, 10.372, 11.845], [4.988, 6.147, 3.309], [11.984, 9.41, 12.438], [12.473, 7.404, 4.434], [12.354, 1.297, 0.766], [4.859, 12.605, 0.682], [3.621, 13.741, 4.569], [6.465, 9.11, 1.29], [12.853, 6.241, 1.791], [7.419, 11.202, 8.58], [4.298, 9.459, 5.935], [0.581, 3.329, 4.488], [3.354, 5.372, 7.195], [9.591, 0.732, 0.928], [9.036, 5.894, 2.242], [9.015, 5.024, 9.02], [4.808, 13.642, 8.206], [6.753, 0.745, 3.873], [7.236, 11.544, 4.565], [7.987, 8.624, 4.708], [11.439, 8.28, 7.335], [10.075, 9.868, 1.897], [3.794, 2.568, 1.648], [1.207, 4.205, 1.815], [8.249, 11.598, 12.326], [2.036, 12.194, 8.237], [11.139, 13.156, 4.194], [5.865, 3.119, 9.587], [5.349, 6.319, 13.593], [1.122, 7.722, 12.826], [6.463, 0.881, 13.475], [7.54, 4.496, 5.266], [1.084, 10.6, 4.506], [0.711, 1.212, 11.593], [12.132, 4.054, 11.783], [11.568, 3.198, 4.267], [3.478, 3.073, 5.578], [12.931, 1.051, 7.575], [10.166, 0.57, 11.13], [13.448, 10.854, 7.84], [12.955, 4.887, 7.82], [8.474, 3.234, 13.001], [1.786, 8.104, 8.96], [8.897, 1.014, 7.385]]}}, "run_times": ["a learned potential's quench at 0.5 K/ps in LAMMPS, 4 melts to a run, 4 runs (400 atoms): 4,935 to 5,961 s each on 4 vCPUs (AMD EPYC).", "a learned potential's quench of 6 small cells in LAMMPS (80 atoms): 234 s on 4 vCPUs (AMD EPYC).", "r²SCAN-D3 relaxation, 6 runs (80 atoms): 276 to 518 s each on 16 vCPUs (AMD EPYC).", "r²SCAN-D3 single point, 6 runs (80 atoms): 13 to 16 s each on 16 vCPUs (AMD EPYC, Intel Xeon).", "HSE06 single point, 6 runs (80 atoms): 39 to 51 s each on 16 vCPUs (AMD EPYC)."]}